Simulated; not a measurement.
{"property": "core-level binding energies and their shifts (XPS)", "surface": "Ge(110), with one H on each top Ge atom", "species": "The face's own top atoms, with nothing added.", "structure_from": "r²SCAN+rVV10 in our DFT code relaxed it.", "series": ["Core levels of H-ended Ge, changing the face"], "slab": "The slab was cut from the bulk crystal, with 5 atomic layers and an H-capped back. The lowest layer and its H are held. Here its cell has 60 Ge and 24 H in all, on 1.36 nm².", "definition": "A binding energy is the energy that takes one electron out of that atom's core shell, with the other electrons relaxed and the nuclei held, as in the main line of an X-ray photoelectron spectrum (XPS). It counts from the clean face's vacuum level, with the substrate's own lines held where they are on the clean face, as spectra are aligned in practice. A measured spectrum counts from the sample's Fermi level, and so lies several eV lower, so it's the distances between the lines here, the substrate's included, that compare with one. A shift is this line less the other, so that a positive one is a higher binding energy. Its initial-state part is the change in the depth of the shell's Kohn–Sham level without a hole, and its final-state part is the rest, which is negative where the hole is better screened. Satellites, multiplets and vibrations are left out.", "method": "Plane-wave PAW DFT in VASP 6.6.1, in r²SCAN, HSE06 and PBEsol, all on that one structure, with a cutoff of 450 eV, real-space projectors, Gaussian smearing of 0.05 eV, a shifted 2×2 mesh, and the Coulomb kernel cut off across the vacuum. The PAW files are Ge_d and H. Each energy is the difference of two self-consistent total energies, with and without the hole (ΔSCF). The hole is spherical and has no spin, and the rest of the core is frozen. The runs have no spin. The electron leaves the slab. Our own classical correction turns the thin slab, with a hole in every cell, into a thick solid with one hole. It treats the hole as a charge in a layered dielectric (after Komsa and Pasquarello, Phys. Rev. Lett. 110, 095505, 2013), whose permittivity is the slab's own answer to a field in r²SCAN. With a hole the bands' fillings are held, with few or no empty bands, so VASP's warnings of too few bands and of their order are expected. The energy is minimised until a step gains under 3 meV, or for at most 16 steps (twice, if those still gain over 30), in PBEsol from the ground state's orbitals, and then in each other functional from the last one's. That aims at the state which grows out of the ground state, though where the hole pulls an empty level down, electrons can drift into it. Ge's 3d shell is in the valence, so a hole in its 3p shell stands in for one in 3d. HSE06 took one point of that mesh, plus r²SCAN's change from there to the whole mesh. Charges are Bader's, from critic2, and count the hole's own. They're only a rough guide to a shift, since a hole makes its atom's basin swell, and the border between two atoms of one element moves easily. A bond here is a distance within about 0.4 Å of the sum of two covalent radii.", "scale": "The calculation gives only differences, so each functional is made to match one measured line of each element, which no shift depends on: Ge 3d5/2 at 36.85 eV in GeH4 gas (our estimate from the unresolved doublet's 36.9 eV in Perry and Jolly, 1973, on a later calibration).", "known_errors": "Our lab check was on bare and ended faces of Si, Ge, diamond and SiC, small organic molecules on Si and Ge, and bare III–V faces. r²SCAN missed 31 measured shifts between two lines of one element in one sample by 0.12 eV on average, or 25% of their mean size (HSE06 by 0.12 eV and PBEsol by 0.14 eV), and by 0.6 at most, and had the right sign in 24 of the 25 of 0.2 eV or more. It missed 6 distances between lines of unlike elements by 0.17 eV on average, or 0.06% (HSE06 by 0.16 eV and PBEsol by 0.24 eV), and by 0.3 at most. In a change of those from one species or surface to another it missed by 0.23 eV, or 25% of the changes' mean size. That met our own marks. On the molecules by which we chose the PAW files, r²SCAN's shifts differed on average from those of all-electron PySCF, whose whole core relaxes, by 0.04 eV for Ge (1%; 5 molecules; 0.10 eV in the final-state part alone). In tests on a few insulators and semiconductors, a line moved by 0.03 eV on average and 0.16 at most with the holes twice as far apart, at the same coverage (21 holes, in PBEsol); by 0.03 eV on average and 0.10 at most with a thicker slab (9 holes, in PBEsol); by 0.01 eV on average and 0.08 at most with a finer k-mesh (15 holes, in PBEsol); by 0.03 eV on average and 0.13 at most with a cutoff of 600 eV and exact projectors (9 holes, in r²SCAN). A line also depends on its structure: bonds 0.02 Å shorter moved one molecule's Hf 4f by 0.22 eV.", "substrate": {"about": "Its own lines are of a hole on one atom near the clean slab's middle, which is only 4 Å under its outermost atoms, moved by their initial-state shifts to the mean of that element's atoms there.", "binding_energy_eV": {"Ge 3d5/2": {"r²SCAN": 33.66, "HSE06": 33.73, "PBEsol": 33.72}}, "electronic_permittivity_in_the_slab's_middle_in_r²SCAN": 13.0}, "lines": [{"line": "Ge 3d5/2", "atom": "Ge1", "which_is": "Ge bonded to H and 3 Ge", "atoms_like_it_with_itself": 12, "bond_lengths_ang": {"H": [1.54], "Ge": [2.43, 2.43, 2.44]}, "height_over_the_clean_face's_outermost_heavy_atom_ang": 0.0, "binding_energy_eV": {"r²SCAN": 33.89, "HSE06": 33.94, "PBEsol": 33.92}, "shifts": [{"from": "the substrate's own line", "eV": {"r²SCAN": 0.23, "HSE06": 0.21, "PBEsol": 0.2}, "initial-state_part_in_r²SCAN_eV": -0.02, "final-state_part_in_r²SCAN_eV": 0.25}], "in_r²SCAN": {"bader_charge_without_and_with_the_hole_e": [0.3, 0.01], "correction_for_the_hole's_images_already_included_eV": 2.04}}, {"line": "Ge 3d5/2", "atom": "Ge2", "which_is": "Ge bonded to 4 Ge", "atoms_like_it_with_itself": 12, "bond_lengths_ang": {"Ge": [2.43, 2.44, 2.45, 2.45]}, "height_over_the_clean_face's_outermost_heavy_atom_ang": -2.0, "binding_energy_eV": {"r²SCAN": 33.7, "HSE06": 33.76, "PBEsol": 33.75}, "shifts": [{"from": "the substrate's own line", "eV": {"r²SCAN": 0.04, "HSE06": 0.04, "PBEsol": 0.04}, "initial-state_part_in_r²SCAN_eV": 0.0, "final-state_part_in_r²SCAN_eV": 0.04}], "in_r²SCAN": {"bader_charge_without_and_with_the_hole_e": [0.0, -0.36], "correction_for_the_hole's_images_already_included_eV": 1.98}}], "agreement_of_the_functionals": {"shifts_whose_sign_they_agree_on": 1, "shifts_whose_sign_they_disagree_on": 0, "other_shifts_within_0.1_eV_of_zero_in_one_or_more": 1, "their_mean_span": "0.01 eV, or 10% of the shifts' mean size"}, "structure": {"about": "In Å, with z along the outward normal. The atoms with lines are numbered, and the slab's nearest atoms follow.", "cell_ang": [[12.0, 0.0, 0.0], [0.0, 11.313, 0.0], [0.0, 0.0, 21.0]], "atoms": ["Ge1 0.00 0.00 0.00", "Ge2 -2.00 -2.81 -1.97", "H 0.00 0.90 1.25", "Ge 2.00 -1.38 0.00", "Ge -2.00 -1.38 0.00", "Ge -2.00 -1.40 -3.97", "Ge 0.00 1.43 -1.97", "Ge 0.00 -4.22 -1.97", "Ge -4.00 -4.23 -1.98", "H -2.00 -2.28 1.25", "H 2.00 -2.28 1.25"]}, "run_times": ["the ground state of a slab in VASP, in PBEsol and then r²SCAN, with its answer to a field (84 atoms): 1,045 s on 16 vCPUs (AMD EPYC).", "the ground state of a slab in VASP, in PBEsol and then r²SCAN and then HSE06 (84 atoms): 3,614 s on 16 vCPUs (AMD EPYC).", "a core hole of a slab in VASP, in PBEsol and then r²SCAN, 3 runs (84 atoms): 478 to 814 s each on 16 vCPUs (AMD EPYC, Intel Xeon).", "a core hole of a slab in VASP, in PBEsol and then r²SCAN and then HSE06, 3 runs (84 atoms): 1,920 to 2,950 s each on 16 vCPUs (AMD EPYC)."]}